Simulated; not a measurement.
{"formula": "KBrF4", "space_group": "I4/mcm", "property": "dielectric response", "method": {"name": "r²SCAN perturbation theory, at 0 K", "program": "dft", "known_error": "In our tests against measurements, in r²SCAN, electronic permittivities of main-group and closed-shell compounds were typically 4% too high (65 crystals), and static ones under 20 were 4% off (85, mostly measured at room temperature)."}, "notes": ["The indices and the reflectance, at normal incidence, hold well below the gap and above the vibrations, and the polarisability is by Clausius and Mossotti's relation. A single permittivity is a mean over directions, and the single index and the reflectance follow from the mean electronic permittivity. The principal indices are listed lowest first, and the birefringence is their spread.", "Tensors have x along a and y in the plane of a and b, and a Born tensor is that of the atom at its site's listed position, with a row for each direction of the field.", "The listed frequencies are harmonic, at Γ and transverse, with each degenerate set given once. Stability away from Γ wasn't calculated.", "The remaining notes are on the crystal's structure and ground state.", "The gap of a halide in r²SCAN is typically 25 to 35% too narrow, by our tests."], "caution": "The crystal's structure or ground state is in some doubt; see the notes after the results.", "structure": {"cell": {"a": 6.17, "c": 11.058}, "sites": [["K", "4a", 0, 0, 0.25], ["Br", "4d", 0, 0.5, 0], ["F", "16l", 0.1551, 0.6551, 0.1226]], "relaxed_in": "r²SCAN", "starting_structure": "a measured one from the Crystallography Open Database"}, "values": {"static_permittivity": 5.55, "electronic_permittivity": 2.26, "ionic_permittivity": 3.29, "refractive_index": 1.5, "principal_refractive_indices": [1.472, 1.472, 1.565], "birefringence": 0.093, "reflectance_below_the_gap": 0.04, "electronic_polarisability_Å3_per_formula_unit": 7.44, "static_permittivity_tensor": [[5.02, 0, 0], [0, 5.02, 0], [0, 0, 6.61]], "electronic_permittivity_tensor": [[2.17, 0, 0], [0, 2.17, 0], [0, 0, 2.45]], "born_charges_e": [{"site": "K", "mean": 1.29, "tensor": [[1.24, 0, 0], [0, 1.24, 0], [0, 0, 1.39]]}, {"site": "Br", "mean": 2.94, "tensor": [[2.52, 1.46, 0], [1.46, 2.52, 0], [0, 0, 3.77]]}, {"site": "F", "mean": -1.06, "tensor": [[-0.94, -0.39, -0.64], [-0.39, -0.94, -0.64], [-0.6, -0.6, -1.29]]}], "infrared_active_frequencies_cm-1": [77, 130, 140, 179, 180, 320, 444, 459], "permittivity_that_each_adds": [0.59, 0.92, 0.54, 0.03, 0.0, 0.2, 0.53, 0.46], "other_optical_frequencies_cm-1": [75, 75, 78, 117, 119, 147, 154, 181, 206, 223, 226, 234, 426, 432, 513, 514], "highest_polar_longitudinal_frequency_cm-1": 581}, "measured": ["Measured: highest zone-centre phonon 530 cm⁻¹ (Raman spectroscopy)."], "ground_state": {"method": "r²SCAN", "program": "dft", "energy_above_hull_meV_per_atom": 0, "magnetic_order": "none"}, "notes_on_the_results": {"notes": ["Of the 3.29 that the ions add to the mean permittivity, 0.92 comes from the vibration at 130 cm⁻¹ (kinetic energy 79% K and 13% F), 0.59 from that at 77 cm⁻¹ (47% Br and 43% F) and 0.54 from that at 140 cm⁻¹ (68% K, 20% Br and 12% F). The polar vibrations' mean frequency, weighted by what each adds and taken over inverse squares, is 131 cm⁻¹.", "The lowest optical vibration's kinetic energy is 98% F, and the highest one's 100% F.", "The structure's symmetry forbids piezoelectricity.", "The remaining notes are on the crystal's structure and ground state.", "Learned potentials relaxed some other structures of this formula and put them higher, and DFT didn't calculate them, so one may still be lower."]}, "run_times": {"this_property": ["r²SCAN DFPT Γ-point phonons, permittivity and Born charges with their ground state (12 atoms, 75 k-points, further k-points of its own for the field's response): 19 s on 16 vCPUs (AMD EPYC)."]}}